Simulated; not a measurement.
{"formula": "Sr6In5Sn", "space_group": "Cmmm", "property": "electric field gradients and quadrupole couplings", "method": {"name": "r²SCAN", "program": "dft", "known_error": "In our tests on 74 crystals, 83 quadrupole couplings of various elements lay typically 10% from the measured ones, and within 25% four times in five, though small ones can be far off."}, "notes": ["Spin–orbit coupling is left out, which can move the gradients at and beside In and Sn. In our tests it moved some heavy elements' by next to nothing, and Bi's in Bi₂Se₃ by over half."], "caution": "Some of these results are doubtful; see the notes after them.", "values": {"sites": null}, "structure": {"cell": {"a": 5.766, "b": 17.426, "c": 7.956}, "sites": [["Sr", "4k", 0, 0, 0.2557], ["Sr", "8n", 0, 0.3365, 0.2507], ["In", "2b", 0.5, 0, 0], ["In", "4i", 0, 0.1692, 0], ["In", "4j", 0, 0.177, 0.5], ["Sn", "2c", 0.5, 0, 0.5]], "relaxed_in": "r²SCAN", "starting_structure": "a calculated one from the Alexandria database"}, "ground_state": {"method": "r²SCAN", "program": "dft", "energy_above_hull_meV_per_atom": 62, "magnetic_order": "none"}, "notes_on_the_results": {"notes": ["The gradients are for atoms at rest. Vzz is the tensor's principal value of largest size, in 10²¹ V/m², and η its asymmetry. C_Q is the size of eQVzz/h, for ¹¹⁵In, which has spin 9/2 and Q = +772 mb (Stone, IAEA, INDC(NDS)-0833, 2021). A site's number counts its element's sites in the structure's order. None is given as a value, since a gradient at In didn't settle.", "At In1, Vzz = +7.07 along c and η = 0.00, so ¹¹⁵In has C_Q = 132 MHz and its highest NQR line at 22.0 MHz. A coarser mesh of k-points changes it by 7%.", "The gradient at In2 didn't settle, since its Vzz of about +0.42 changes by 0.60 on a coarser mesh of k-points.", "The gradient at In3 didn't settle, since its Vzz of about +0.63 changes by 0.29 on a coarser mesh of k-points.", "By Löwdin's projections, In1's p orbital along the axis of Vzz holds 0.63 electrons, and the two across it 0.74 each on average. These counts move charge from anions to cations, so they compare only between sites with like neighbours, and to about 0.03 electron. In our tests an imbalance of under 0.2 electron followed the gradient poorly.", "Vzz at other sites: Sr1 −1.45, Sr2 −0.62, Sn +5.11.", "At another element's site that isn't called unsure, a coarser mesh of k-points may change the gradient by up to a quarter, or by 0.04 × 10²¹ V/m² where it is small."]}, "run_times": {"this_property": ["r²SCAN single point with electric field gradients, 2 runs (12 atoms): 12 s (216 k-points) and 17 s (480 k-points) on 16 vCPUs (AMD EPYC).", "r²SCAN single point (12 atoms, 216 k-points): 14 s on 16 vCPUs (AMD EPYC).", "Together these used 11 vCPU-minutes."]}}